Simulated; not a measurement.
{"formula": "CrTa3S6", "space_group": "P6_322", "property": "orbital make-up of the electronic states", "method": {"name": "r²SCAN, with Löwdin's projections of the states", "program": "our DFT code", "known_error": "In our tests on 61 crystals, our DFT code and VASP agreed within 0.05 eV on a centre and 1 point on a share nine times in ten, but another choice of orbitals often changes a share by 10 to 60% of itself, and typically moves a centre by 0.1 eV, or by 0.3 for an early metal's d and 0.7 for a metal's p."}, "notes": ["Our DFT code projects the states on free atoms' orbitals, made orthogonal by Löwdin's method, and our own script averages over energy, so counts and shares are approximate.", "A shell's centre is the mean energy of the middle 80% of its filled states, over all its element's atoms, and its marks are the means around their 10% and 90% points. Its count includes its share of the bonds, so a formally empty shell has one too.", "Energies are from the Fermi level, and states are counted down to −17 eV. A shell may have gaps between its marks, so its centre is a mean and needn't be a level. Weight in a distant band can pull a mark far out, and the centre too.", "Densities of states are of both spins, and are converged to about 5%, except beside narrow peaks and in dips. Those at the Fermi level are averaged over about 0.1 eV, so beside a steep edge they take in its tail.", "The rest of the states lies in shells that aren't named, such as most elements' outer s, or in no orbital, as between the atoms. Most metals' empty p shells aren't projected on, so their neighbours' counts and shares take in part of that weight.", "These states are calculated without spin–orbit coupling, which would split Ta 5d.", "The remaining notes are on the crystal's structure and ground state.", "Without a U, r²SCAN can turn an insulating sulfide or selenide with moments into a metal, as r²SCAN did GaV₄S₈ in our tests, though most such metals had no gap in HSE06 either.", "r²SCAN can give a metal moments that are too large, or that the real one lacks, and can choose the wrong order."], "values": {"filled_shells": {"Cr 3d": {"electrons_per_atom": 4.8, "centre_eV": -3.18, "lower_mark_eV": -6.5, "upper_mark_eV": -1.2}, "Ta 5d": {"electrons_per_atom": 4.0, "centre_eV": null, "lower_mark_eV": null, "upper_mark_eV": -0.8}, "S 3p": {"electrons_per_atom": 4.5, "centre_eV": -4.67, "lower_mark_eV": -6.8, "upper_mark_eV": -2.6}}, "states_at_the_fermi_level_per_eV_per_atom": 0.17, "mean_states_per_eV_per_atom_in_ranges_from_the_fermi_level": {"−1.5 to 0 eV": 0.37, "−0.3 to 0 eV": 0.11, "0 to 0.3 eV": 0.28, "0 to 1.5 eV": 0.31}, "shares_at_the_fermi_level_percent": {"Ta 5d": 41, "Cr 3d": 31, "S 3p": 20, "the rest": 8}, "states_at_the_fermi_level_per_eV_per_atom_of_its_element": {"Cr 3d": 0.51, "Ta 5d": 0.23, "S 3p": 0.054}}, "structure": {"cell": {"a": 5.752, "c": 12.262}, "sites": [["Cr", "2c", "1/3", "2/3", 0.25], ["Ta", "2a", 0, 0, 0], ["Ta", "4f", "1/3", "2/3", 0.5032], ["S", "12i", 0.0017, 0.3334, 0.1282]], "relaxed_in": "r²SCAN", "starting_structure": "a calculated one from the Materials Project"}, "ground_state": {"method": "r²SCAN", "program": "our DFT code", "energy_above_hull_meV_per_atom": 0, "magnetic_order": "ferromagnetic"}, "notes_on_the_results": {"notes": ["Part of Ta 5d lies far down, among the s bands, which pull its lower mark down to −10.2 eV, and can pull its centre too, which comes out at −3.73 eV, so neither is given as a value.", "Within 1.5 eV of the Fermi level the density of states, per eV and atom and averaged over about 0.1 eV, is highest (0.59) at −1.15 eV. It stays above half of that from −1.58 to −0.53 eV, which reaches beyond those 1.5 eV. Within 1.5 eV of the Fermi level it is lowest (0.11) at −0.20 eV."]}, "run_times": {"this_property": ["Our DFT code, r²SCAN single point with density of states (20 atoms, 147 k-points, 1,014-point k-mesh for the density of states, spin-polarised): 1.8 min on 16 vCPUs (AMD EPYC)."]}}